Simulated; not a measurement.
{"formula": "Sn2P2S6", "space_group": "Pc", "property": "orbital make-up of the electronic states", "method": {"name": "r²SCAN, with Löwdin's projections of the states", "program": "our DFT code", "known_error": "In our tests on 61 crystals, our DFT code and VASP agreed within 0.05 eV on a centre and 1 point on a share nine times in ten, but another choice of orbitals often changes a share by 10 to 60% of itself, and typically moves a centre by 0.1 eV, or by 0.3 for an early metal's d and 0.7 for a metal's p."}, "notes": ["Our DFT code projects the states on free atoms' orbitals, made orthogonal by Löwdin's method, and our own script averages over energy, so counts and shares are approximate.", "A shell's centre is the mean energy of the middle 80% of its filled states, over all its element's atoms, and its marks are the means around their 10% and 90% points. Its count includes its share of the bonds, so a formally empty shell has one too.", "Energies are from the valence-band top, and states are counted down to −17 eV. A shell may have gaps between its marks, so its centre is a mean and needn't be a level. Weight in a distant band can pull a mark far out, and the centre too.", "The shares of the highest filled and the lowest empty state are means over any states that are degenerate with them. Those within 0.3 eV can differ, since a flatter band nearby can outweigh that state.", "The rest of the states lies in shells that aren't named, such as most elements' outer s, or in no orbital, as between the atoms.", "These states are calculated without spin–orbit coupling, which would split Sn 5p.", "The remaining notes are on the crystal's structure and ground state.", "The gap in r²SCAN is typically 20 to 30% too narrow, by our tests."], "caution": "The crystal's structure or ground state is in some doubt; see the notes after the results.", "structure": {"cell": {"a": 6.602, "b": 7.577, "c": 11.882, "beta": 123.88}, "sites": [["Sn", "2a", 0, 0.1042, 0], ["Sn", "2a", 0.4597, 0.3623, 0.5173], ["P", "2a", 0.0798, 0.3627, 0.6413], ["P", "2a", 0.3288, 0.1435, 0.7708], ["S", "2a", 0.101, 0.0527, 0.2494], ["S", "2a", 0.3119, 0.4507, 0.1522], ["S", "2a", 0.4886, 0.0681, 0.6722], ["S", "2a", 0.5568, 0.231, 0.9612], ["S", "2a", 0.8573, 0.2512, 0.4561], ["S", "2a", 0.9048, 0.4525, 0.726]], "relaxed_in": "r²SCAN", "starting_structure": "a measured one from the Crystallography Open Database"}, "values": {"filled_shells": {"Sn 5s": {"electrons_per_atom": 1.9, "centre_eV": -4.87, "lower_mark_eV": -8.0, "upper_mark_eV": -0.4}, "Sn 5p": {"electrons_per_atom": 1.6, "centre_eV": null, "lower_mark_eV": null, "upper_mark_eV": -0.9}, "P 3p": {"electrons_per_atom": 2.9, "centre_eV": null, "lower_mark_eV": null, "upper_mark_eV": -3.0}, "S 3p": {"electrons_per_atom": 4.5, "centre_eV": -2.57, "lower_mark_eV": -6.3, "upper_mark_eV": -0.6}}, "shares_within_0.3_eV_of_the_valence_band_top_percent": {"S 3p": 66, "Sn 5s": 20, "Sn 5p": 7, "P 3p": 2, "the rest": 4}, "shares_within_0.3_eV_of_the_conduction_band_bottom_percent": {"Sn 5p": 50, "S 3p": 20, "P 3p": 10, "Sn 5s": 1, "the rest": 19}, "shares_of_the_highest_filled_state_percent": {"S 3p": 64, "Sn 5s": 24, "Sn 5p": 7, "P 3p": 2, "the rest": 4}, "shares_of_the_lowest_empty_state_percent": {"Sn 5p": 53, "S 3p": 20, "P 3p": 6, "the rest": 20}}, "ground_state": {"method": "r²SCAN", "program": "our DFT code", "energy_above_hull_meV_per_atom": 0, "magnetic_order": "none"}, "notes_on_the_results": {"notes": ["Part of Sn 5p lies far down, among the s bands, which pull its lower mark down to −11.8 eV, and can pull its centre too, which comes out at −3.53 eV, so neither is given as a value.", "Part of P 3p lies far down, among the s bands, which pull its lower mark down to −13.2 eV, and can pull its centre too, which comes out at −7.30 eV, so neither is given as a value.", "The remaining notes are on the crystal's structure and ground state.", "Its volume ends 8% larger than in the measured structure from which it began, which is beyond the usual error."]}, "run_times": {"this_property": ["Our DFT code, r²SCAN single point with density of states (20 atoms, 48 k-points, 432-point k-mesh for the density of states): 73 s on 16 vCPUs (AMD EPYC)."]}}